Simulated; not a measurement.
{"series": "The hops that limit the travel of guests with a vacancy of Si in orthorhombic NiSi", "what_changes": "the guest", "about": "These values are gathered from the members' own records, and the series may have further members that aren't given here. A pair of members is compared in the methods that have both. The methods disagree on it if two put it in opposite orders, each by more than any stated margin, and it's otherwise too close to tell if one is within that margin. Signs are counted likewise. A percentage is null where the mean size is within the margin. Agreement between methods doesn't show that they're right.", "quantities": [{"quantity": "the migration volume, in Å³", "methods_and_checks": ["Plane-wave PAW DFT, from supercells' stresses, with each method on its own lattice. This kind missed its check against measurements. The main methods missed five measured migration volumes, all small and four of them in metals, by 93% of their mean size on average, and one in its sign. PBEsol came within 15% on average of ten activation volumes of diffusion in Cu, Ag, Au and Al, but those are mostly the vacancy's formation. Five interstitials' anisotropies at rest in bcc metals came within 4% on average, though four were measured only as one range. No compound or saddle's anisotropy was checked. The k-mesh suits the barrier and the migration volume, in which its error mostly cancels, but is coarse for each state's own relaxation volume and dipole. "], "members": [{"member": "As on a site of Si paired with a vacancy of Si", "note": "The atom that moves most is Si.", "PBEsol": 5.1, "r²SCAN": 5.0, "RPBE": 5.3}, {"member": "B on a site of Si paired with a vacancy of Si", "note": "The atom that moves most is Si.", "PBEsol": 3.8, "r²SCAN": 3.1, "RPBE": 3.2}, {"member": "Ge on a site of Si paired with a vacancy of Si", "note": "The atom that moves most is Si.", "PBEsol": 5.1, "r²SCAN": 5.0, "RPBE": 5.2}, {"member": "P on a site of Si paired with a vacancy of Si", "note": "The atom that moves most is Si.", "PBEsol": 5.3, "r²SCAN": 5.3, "RPBE": 5.5}], "agreement": {"margin": 0.7, "all methods": {"on_each_member's_sign": {"agree": 4, "disagree": 0}, "on_each_pair's_order": {"agree": 3, "disagree": 0, "too_close_to_tell": 3}}, "r²SCAN against PBEsol": {"on_each_member's_sign": {"agree": 4, "disagree": 0}, "on_each_pair's_order": {"agree": 3, "disagree": 0, "too_close_to_tell": 3}, "mean_difference": -0.225, "mean_absolute_difference_as_percent_of_the_mean_size": 4.7, "mean_absolute_difference_in_changes_between_members_as_percent_of_their_mean_size": 46.7}, "RPBE against PBEsol": {"on_each_member's_sign": {"agree": 4, "disagree": 0}, "on_each_pair's_order": {"agree": 3, "disagree": 0, "too_close_to_tell": 3}, "mean_difference": -0.025, "mean_absolute_difference_as_percent_of_the_mean_size": 5.7, "mean_absolute_difference_in_changes_between_members_as_percent_of_their_mean_size": 55.6}}}]}